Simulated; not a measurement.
{"formula": "CsBaF3", "space_group": "C2/c", "property": "Bader charges", "method": {"name": "r²SCAN, with Bader's analysis of the density", "program": "our DFT code", "known_error": "In our tests on over 100 crystals, our DFT code's and VASP's mean charges of an element differed by 0.01 e in the median, and by about 0.3 e at most, in perchlorates, where our DFT code's match a calculation with all the electrons."}, "notes": ["A Bader charge is not an oxidation state: in a salt it's usually smaller, and in an alloy it also counts how the atoms share the space.", "Our own script averages the atoms' charges, and gives any maximum of the density on a bond between two like atoms of a non-metal or metalloid to those atoms.", "The remaining notes are on the crystal's structure and ground state.", "The gap of a halide in r²SCAN is typically 25 to 35% too narrow, by our tests."], "caution": "The crystal's structure or ground state is in some doubt; see the notes after the results.", "values": {"mean_charges_e": {"Cs": 0.91, "Ba": 1.7, "F": -0.87}, "mean_basin_volumes_Å3": {"Cs": 38.5, "Ba": 25.5, "F": 19.6}}, "structure": {"cell": {"a": 12.211, "b": 7.053, "c": 12.137, "beta": 108.76}, "sites": [["Cs", "8f", 0.1344, 0.2194, 0.633], ["Ba", "4c", 0.25, 0.25, 0], ["Ba", "4e", 0, 0.2578, 0.25], ["F", "8f", 0.0758, 0.2238, 0.0757], ["F", "8f", 0.148, 0.4802, 0.8358], ["F", "8f", 0.1613, 0.0213, 0.3562]], "relaxed_in": "r²SCAN", "starting_structure": "a calculated one from the Alexandria database"}, "ground_state": {"method": "r²SCAN", "program": "our DFT code", "energy_above_hull_meV_per_atom": 59, "magnetic_order": "none"}, "notes_on_the_results": {"notes": ["The remaining notes are on the crystal's structure and ground state.", "Learned potentials relaxed some other structures of this formula and put them higher, and DFT didn't calculate them, so one may still be lower."]}, "run_times": {"this_property": ["Our DFT code, r²SCAN single point with Bader charges (20 atoms, 81 k-points): 14 s on 16 vCPUs (Intel Xeon)."]}}